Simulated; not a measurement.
{"formula": "Sc4PdInAl2", "space_group": "R-3m", "property": "optical response and colour of a metal", "method": {"name": "r²SCAN", "program": "dft", "known_error": "In our tests on 21 metals, its reflectance near 633 nm missed the measured one by 4 percentage points in the median, but by 19 to 28 in copper, TiN and AuAl₂, and in an earlier test by 38 in VN."}, "notes": ["The spectrum is that of independent particles, without local fields or spin–orbit coupling. The free electrons' damping isn't calculated, but taken as 0.1 eV. The transitions between bands are smeared by 0.1 eV, and their lifetimes, which would smooth peaks and dips, are left out.", "A reflectance is a flat surface's at normal incidence, and the colour is that of its mirror reflection in daylight. They and ε are means over polarisations. The film is free-standing and has that mean ε, and the sunlight is AM1.5G. The sphere is far smaller than the wavelength, and a value for a range is a mean over photon energy.", "The lowest plasmon is taken as the first energy at which ε₁ rises through zero with an ε₂ under 2, or under 5 if that zero is sharp. The strongest peak of energy loss can lie far higher. Over 8 eV ε₁ often grazes zero, so the plasmon can be many eV wide, and another zero could have counted. Its energy hasn't been tested against measurement."], "structure": {"cell": {"a": 4.826, "c": 23.619}, "sites": [["Sc", "6c", 0, 0, 0.1195], ["Sc", "6c", 0, 0, 0.3709], ["Pd", "3a", 0, 0, 0], ["In", "3b", 0, 0, 0.5], ["Al", "6c", 0, 0, 0.2489]], "relaxed_in": "r²SCAN", "starting_structure": "a calculated one from the Alexandria database"}, "values": {"unscreened_plasma_energy_of_free_electrons_eV": 3.23, "least_unscreened_plasma_energy_over_polarisations_eV": 3.11, "polarisation_of_plasmon_and_onset": "none, as they are those of the mean ε", "lowest_plasmon_eV": 13.33, "interband_onset_eV": null, "reflectance_percent": {"450 nm": 42, "550 nm": 50, "633 nm": 50, "650 nm": 50}, "permittivity_at_633_nm": {"ε1": 1.6, "ε2": 18}, "interband_ε2": {"0.5 eV": 36, "0.75 eV": 30, "1 eV": 29, "1.25 eV": 23, "1.5 eV": 22, "2 eV": 17, "3 eV": 13, "5 eV": 9.1}, "colour_CIELAB": {"L*": 75, "a*": 0, "b*": 7, "C*": 7}, "sunlight_absorbed_by_an_opaque_piece_percent": 48, "daylight_through_a_10_nm_film_percent": 29, "width_of_hyperbolic_range_eV": 0.0, "absorption_of_a_small_sphere_in_water_um2_per_um3": {"400 to 700 nm": 17, "700 to 1350 nm": 6.1}, "mean_interband_ε2_from_800_to_2500_nm": 27}, "ground_state": {"method": "r²SCAN", "program": "dft", "energy_above_hull_meV_per_atom": 86, "magnetic_order": "none"}, "notes_on_the_results": {"notes": ["The free electrons' plasma energy is 3.23 eV (3.3 across c and 3.1 along c). The mean ε₁ first rises through zero at 0.73 eV, but with an ε₂ of 32 that is too damped to count as a plasmon. The lowest zero that is sharp, or has little loss, is the plasmon at 13.33 eV.", "The mean ε₂ of the transitions between bands is already over 1 at 0.3 eV, the lowest energy that is looked at, so no onset is given. A clear window, in which it stays under 1 just above the plasmon, is looked for only where the plasmon lies under 5 eV.", "The absorption of a small sphere of it in water has no strong, clear peak between 0.5 and 5 eV, but rises to 55 μm² per μm³ by 5 eV. The sphere's plasmon needs ε₁ near −3.5 and a small ε₂.", "From 0.94 eV to 1.23 eV, ε₁ is negative for one polarisation and positive for another, and that is the widest of several such stretches. But to count as hyperbolic it has to be larger in size than ε₂ in both, and no such range is 0.05 eV wide. Within that stretch it comes nearest at 1.15 eV, where ε is 1.6 + 25i across c and −1.8 + 26i along c."]}, "run_times": {"this_property": ["r²SCAN single point with independent-particle optics (8 atoms, 392 k-points, 113 bands, k·p interpolation between the k-points): 62 s on 4 vCPUs (AMD EPYC)."]}}